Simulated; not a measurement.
{"material": "amorphous SiO₂/largely crystalline HfO₂ with an oxide layer of 75% Ce and 25% V", "family": "dipole layers between amorphous silica and largely crystalline hafnia", "design": {"dopant": "V", "codopant": "Ce", "share": 75}, "added_cations_1e14_per_cm2": {"Ce": 5.44, "V": 1.81}, "method": "Learned potentials made this structure. NEP89 quenched the two films, and PET-MAD relaxed them, and then, with every mass set to 25 u, melted the middle of the stack at 5000 K, held it at 3200 K for 4.5 ps, cooled it to 1400 K in 9 ps and then to 100 K, and relaxed it. r²SCAN at 500 eV (PAW, Γ point, dipole correction) then relaxed it for up to 12 steps, towards 0.12 eV/Å. Atoms tagged 0 stayed where the potentials put them, and those tagged 2 moved as one body. The undoped stacks' and crystalline oxides' values were calculated beforehand in the DFT code, with the same PAW files. A threshold shift is the vacuum step of a blank, which is the same stack with a layer of HfO₂, less this stack's.", "check_against_measurements": "This method missed its check: for six elements, differences between mean shifts were 0.32 V off, where 0.25 was allowed and predicting no change gives 0.44. That supports a large change's direction, and not its size. The other quantities are unchecked. No measured shift was compared for Ce. No measured shift was compared for V.", "limits": "There is no silicon channel, gate metal or fixed charge, and the layer was put at the interface by hand. The potentials have no explicit long-range electrostatics. PET-MAD's energies favour large dipoles more than r²SCAN's do, so it probably exaggerates differences between layers. The slab's free faces can set its gap. The melt's height is fixed by an assumed volume for each oxide, which the added thickness mostly repeats.", "note": "This is one small glass. Its step scatters from glass to glass by 0.6 to 1.2 V, depending on the layer, so only the mean of many is a prediction. A state's shares are as the DFT code divides it among the atoms, and another division would give other shares.", "zero_of_the_shifts": "The blank only adds HfO₂ to HfO₂, which should shift nothing, yet its vacuum step lies 0.26 ± 0.05 V from that of the stack with no layer, for an unknown cause. So the zero of these shifts is unsure by about that much, and those from the blank were mostly more negative than the measured ones.", "threshold_shift_of_all_cells_V": {"mean": -0.461, "standard_error": 0.061, "cells": 122, "mean_from_the_stack_with_no_layer": -0.198}, "r2SCAN": {"vacuum_step_hafnia_less_silica_eV": -0.831, "slab_gap_eV": 1.369, "highest_filled_state_shares": {"Si": 0.0, "O": 0.96, "Hf": 0.04, "Ce": 0.0, "V": 0.0}, "lowest_empty_state_shares": {"Si": 0.0, "O": 0.04, "Hf": 0.0, "Ce": 0.95, "V": 0.01}, "threshold_shift_V": -1.086, "largest_force_left_eV_per_angstrom": 1.216, "dopants": {"Ce": {"effective_coordination_number": 4.8, "oxygen_bond_angstrom": 2.217, "share_of_its_oxygens_on_Si": 0.32, "share_of_its_oxygens_on_Hf": 0.61}, "V": {"effective_coordination_number": 3.96, "oxygen_bond_angstrom": 1.728, "share_of_its_oxygens_on_Si": 0.25, "share_of_its_oxygens_on_Hf": 0.5}}, "Si_O_Si_bridges": 41, "oxygens_on_one_Si": 14, "O_O_bonds": 0}, "structure_from_the_learned_potentials": {"cell_angstrom": [10.5, 10.5, 29.0], "elements": "Si Si O O Si O Si O O O O O Si O O O Si O O O O Si O O Si O O O O O Si O O O O O O Si O O Si O O O Si O O O O O O Si O Si O O O Si O Si Si O Si Si Si Si Si O Si O Si O O O O Hf O Hf O O Hf O O Hf Hf Hf O Hf Hf O Hf O O O O O O O O Hf Hf O O O Hf Hf O Hf O O O O O Hf O O Hf Hf O O O Hf O O O O O Hf O O O Hf Hf O O O O Hf Hf Hf O O O O Ce O O O O O O O O Ce Ce V O O O O O O O O Ce Ce V O Ce", "tags": "1110110010101001010011110011100110001110111001110010000001111010000001102221222211111211211112222121222122122211211222111121112111222122112121211111111111111111111111111", "positions_angstrom": [[9.045, 8.529, 11.042], [1.186, 4.806, 10.888], [9.394, 7.554, 9.791], [8.092, 8.083, 7.488], [0.267, 2.973, 8.761], [9.108, 7.788, 12.471], [3.524, 4.917, 7.514], [3.116, 3.634, 6.57], [2.392, 9.947, 10.468], [4.098, 6.416, 5.022], [8.477, 3.818, 10.403], [0.769, 2.7, 5.593], [1.184, 9.975, 11.544], [2.774, 8.664, 5.992], [2.64, 6.227, 7.155], [7.684, 1.521, 9.454], [5.498, 5.743, 5.654], [0.605, 4.408, 9.401], [1.29, 6.825, 5.066], [4.812, 10.078, 5.586], [3.259, 7.845, 9.123], [3.221, 6.433, 9.888], [4.12, 2.257, 12.502], [4.963, 9.452, 10.396], [6.309, 0.128, 5.78], [5.06, 5.32, 7.161], [5.902, 7.741, 12.392], [1.849, 6.304, 10.701], [3.363, 4.937, 9.118], [6.863, 2.955, 7.224], [2.055, 2.389, 6.549], [5.16, 1.891, 9.045], [1.38, 9.033, 12.893], [10.346, 6.828, 7.407], [1.585, 2.335, 8.107], [8.13, 5.674, 8.502], [1.023, 0.975, 12.195], [7.797, 4.101, 15.87], [3.72, 9.64, 18.114], [6.619, 6.899, 5.598], [10.116, 1.462, 12.971], [10.226, 1.954, 9.87], [7.557, 9.16, 10.812], [3.594, 10.123, 8.021], [2.75, 7.057, 5.761], [7.255, 5.987, 11.12], [6.004, 4.274, 9.773], [6.094, 10.109, 12.872], [6.418, 1.572, 5.021], [9.166, 7.465, 5.166], [8.847, 1.747, 11.992], [3.431, 10.082, 6.415], [10.021, 4.987, 5.656], [7.791, 7.989, 5.881], [2.642, 0.963, 6.051], [6.151, 4.342, 5.047], [6.517, 0.387, 7.365], [5.755, 6.233, 11.766], [10.231, 9.64, 10.922], [3.592, 9.392, 9.492], [8.736, 2.221, 10.444], [9.66, 3.036, 7.576], [7.449, 4.93, 9.819], [9.029, 7.041, 8.328], [10.364, 6.546, 5.796], [6.956, 3.012, 5.59], [6.589, 1.735, 8.251], [8.534, 3.008, 5.194], [9.867, 3.431, 6.001], [3.286, 4.266, 15.262], [6.106, 9.212, 11.551], [7.341, 9.453, 5.328], [6.115, 7.526, 23.973], [8.507, 9.275, 21.966], [3.307, 0.525, 23.92], [10.403, 6.54, 16.486], [5.786, 2.276, 22.162], [9.924, 0.522, 22.451], [6.114, 0.526, 23.973], [3.258, 9.277, 21.963], [4.652, 0.497, 16.648], [9.043, 10.251, 17.646], [2.164, 3.893, 19.427], [3.375, 2.286, 19.874], [8.976, 2.502, 19.857], [7.258, 9.275, 23.55], [10.128, 7.346, 20.331], [5.656, 4.144, 18.498], [4.673, 7.526, 22.446], [6.196, 4.008, 16.403], [9.367, 9.079, 19.512], [10.448, 5.703, 14.724], [6.74, 5.862, 18.365], [5.786, 5.775, 22.161], [3.257, 2.277, 21.964], [0.865, 0.522, 23.976], [3.257, 5.779, 21.964], [1.444, 0.051, 15.296], [8.555, 4.027, 23.925], [2.456, 4.08, 17.35], [2.01, 5.773, 23.551], [6.114, 4.027, 23.975], [0.535, 9.274, 22.163], [9.051, 7.542, 17.862], [7.26, 5.775, 23.551], [2.01, 2.273, 23.551], [5.004, 6.727, 15.246], [7.259, 2.275, 23.551], [0.865, 4.024, 23.979], [3.306, 4.025, 23.919], [4.474, 8.09, 20.128], [2.177, 7.223, 19.471], [8.507, 2.277, 21.967], [2.64, 9.188, 19.844], [7.306, 2.794, 18.773], [3.307, 7.526, 23.922], [9.922, 7.523, 22.451], [4.674, 4.027, 22.447], [4.541, 0.481, 20.359], [4.103, 2.618, 17.956], [3.989, 1.598, 15.173], [0.964, 5.731, 19.87], [0.535, 5.774, 22.164], [9.751, 2.161, 18.083], [1.937, 7.016, 16.399], [6.148, 8.258, 17.474], [0.534, 2.274, 22.166], [5.148, 4.877, 14.795], [0.756, 5.29, 17.875], [9.63, 0.556, 20.278], [0.866, 7.523, 23.976], [2.011, 9.272, 23.55], [9.923, 4.023, 22.452], [0.2, 2.645, 13.862], [8.556, 7.526, 23.926], [8.556, 0.524, 23.924], [0.832, 9.286, 18.715], [5.675, 9.486, 19.392], [4.674, 0.527, 22.448], [7.793, 1.217, 17.216], [5.785, 9.276, 22.16], [7.656, 7.314, 15.604], [8.507, 5.778, 21.966], [9.982, 4.122, 20.336], [3.762, 7.444, 17.075], [5.278, 5.077, 12.775], [1.674, 2.449, 16.563], [2.294, 3.773, 11.416], [7.45, 8.887, 19.678], [4.568, 6.425, 10.728], [4.83, 3.794, 20.275], [4.093, 5.308, 17.714], [7.4, 4.649, 14.367], [4.37, 3.07, 10.736], [2.428, 2.419, 14.176], [0.482, 9.544, 14.372], [6.066, 0.597, 18.147], [10.364, 8.386, 15.378], [4.347, 9.302, 15.595], [8.655, 5.205, 16.692], [9.671, 0.107, 13.836], [8.312, 2.59, 15.874], [6.534, 0.29, 15.773], [2.049, 0.828, 19.488], [6.214, 8.873, 14.701], [0.717, 0.691, 17.668], [7.453, 7.073, 17.33], [10.452, 4.961, 11.894], [9.097, 5.752, 13.21]]}, "structure_after_r2SCAN": {"cell_angstrom": [10.5, 10.5, 29.0], "elements": "Si Si O O Si O Si O O O O O Si O O O Si O O O O Si O O Si O O O O O Si O O O O O O Si O O Si O O O Si O O O O O O Si O Si O O O Si O Si Si O Si Si Si Si Si O Si O Si O O O O Hf O Hf O O Hf O O Hf Hf Hf O Hf Hf O Hf O O O O O O O O Hf Hf O O O Hf Hf O Hf O O O O O Hf O O Hf Hf O O O Hf O O O O O Hf O O O Hf Hf O O O O Hf Hf Hf O O O O Ce O O O O O O O O Ce Ce V O O O O O O O O Ce Ce V O Ce", "tags": "1110110010101001010011110011100110001110111001110010000001111010000001102221222211111211211112222121222122122211211222111121112111222122112121211111111111111111111111111", "positions_angstrom": [[8.961, 8.658, 10.902], [1.232, 4.756, 10.976], [9.424, 7.544, 9.802], [8.092, 8.083, 7.488], [0.26, 2.955, 8.767], [8.852, 8.125, 12.427], [3.524, 4.917, 7.514], [3.116, 3.634, 6.57], [2.298, 10.009, 10.297], [4.098, 6.416, 5.022], [8.516, 3.852, 10.353], [0.769, 2.7, 5.593], [1.111, 10.092, 11.374], [2.774, 8.664, 5.992], [2.64, 6.227, 7.155], [7.592, 1.572, 9.546], [5.498, 5.743, 5.654], [0.69, 4.33, 9.478], [1.29, 6.825, 5.066], [4.812, 10.078, 5.586], [3.22, 7.826, 9.143], [3.215, 6.424, 9.921], [4.208, 1.984, 12.244], [4.88, 9.514, 10.344], [6.309, 0.128, 5.78], [5.06, 5.32, 7.161], [5.936, 7.87, 12.253], [1.865, 6.265, 10.764], [3.352, 4.941, 9.115], [6.863, 2.955, 7.224], [2.055, 2.389, 6.549], [5.096, 1.895, 8.912], [1.394, 9.139, 12.695], [10.346, 6.828, 7.407], [1.585, 2.335, 8.107], [8.13, 5.674, 8.502], [1.064, 1.092, 12.017], [8.361, 4.239, 15.356], [4.31, 10.04, 17.798], [6.619, 6.899, 5.598], [10.306, 1.681, 12.944], [10.168, 1.905, 9.812], [7.487, 9.186, 10.46], [3.594, 10.123, 8.021], [2.75, 7.057, 5.761], [7.268, 6.044, 11.067], [6.04, 4.255, 9.756], [6.306, 10.262, 12.588], [6.418, 1.572, 5.021], [9.166, 7.465, 5.166], [8.963, 1.901, 12.043], [3.431, 10.082, 6.415], [10.021, 4.987, 5.656], [7.791, 7.989, 5.881], [2.642, 0.963, 6.051], [6.151, 4.342, 5.047], [6.517, 0.387, 7.365], [5.797, 6.312, 11.747], [10.144, 9.765, 10.79], [3.53, 9.386, 9.45], [8.731, 2.264, 10.472], [9.66, 3.036, 7.576], [7.466, 4.956, 9.824], [9.029, 7.041, 8.328], [10.364, 6.546, 5.796], [6.956, 3.012, 5.59], [6.589, 1.735, 8.251], [8.534, 3.008, 5.194], [9.867, 3.431, 6.001], [3.592, 4.575, 14.962], [6.13, 9.282, 11.348], [7.341, 9.453, 5.328], [6.829, 7.897, 23.569], [9.221, 9.646, 21.562], [4.021, 0.896, 23.516], [11.005, 6.834, 16.155], [6.5, 2.647, 21.758], [10.638, 0.893, 22.047], [6.828, 0.897, 23.569], [3.972, 9.648, 21.56], [5.276, 0.875, 16.282], [9.616, 10.502, 17.339], [2.875, 4.281, 19.117], [4.045, 2.604, 19.507], [9.647, 2.865, 19.457], [7.972, 9.646, 23.146], [10.88, 7.71, 19.982], [6.334, 4.469, 18.161], [5.387, 7.897, 22.042], [6.895, 4.205, 16.154], [10.036, 9.37, 19.17], [11.174, 6.512, 14.209], [7.462, 6.216, 17.996], [6.5, 6.146, 21.757], [3.971, 2.648, 21.56], [1.579, 0.893, 23.572], [3.971, 6.15, 21.56], [1.973, 0.41, 14.94], [9.269, 4.397, 23.521], [3.088, 4.356, 17.007], [2.724, 6.144, 23.147], [6.828, 4.398, 23.571], [1.249, 9.645, 21.759], [9.793, 7.718, 17.64], [7.974, 6.146, 23.147], [2.724, 2.644, 23.147], [5.618, 7.083, 14.988], [7.973, 2.645, 23.148], [1.579, 4.394, 23.575], [4.019, 4.396, 23.515], [5.128, 8.439, 19.767], [2.889, 7.564, 18.976], [9.221, 2.648, 21.563], [3.28, 9.557, 19.513], [7.949, 3.156, 18.455], [4.021, 7.897, 23.518], [10.636, 7.894, 22.047], [5.388, 4.397, 22.043], [5.229, 0.842, 19.968], [4.787, 2.936, 17.624], [4.589, 2.082, 14.935], [1.696, 6.064, 19.489], [1.249, 6.144, 21.76], [10.288, 2.449, 17.633], [2.517, 7.437, 16.042], [6.533, 8.69, 17.202], [1.248, 2.645, 21.762], [5.542, 5.159, 14.821], [1.439, 5.584, 17.489], [10.275, 0.898, 19.865], [1.58, 7.894, 23.572], [2.725, 9.643, 23.146], [10.636, 4.394, 22.048], [0.572, 2.812, 13.761], [9.27, 7.897, 23.522], [9.27, 0.895, 23.52], [1.462, 9.603, 18.422], [6.323, 9.791, 19.0], [5.388, 0.898, 22.044], [8.425, 1.497, 16.844], [6.499, 9.647, 21.756], [8.268, 7.676, 15.624], [9.221, 6.148, 21.562], [10.686, 4.468, 19.913], [4.307, 7.85, 16.765], [5.349, 5.199, 12.804], [2.308, 2.655, 16.391], [2.406, 3.812, 11.554], [8.098, 8.91, 19.042], [4.593, 6.405, 10.707], [5.492, 4.166, 19.906], [4.815, 5.546, 17.1], [7.699, 4.878, 13.984], [4.388, 3.031, 10.561], [2.836, 2.634, 13.863], [0.869, 9.85, 14.244], [6.735, 0.934, 17.806], [10.863, 8.846, 15.437], [4.857, 9.655, 15.257], [9.521, 5.278, 15.775], [9.958, 0.359, 13.907], [8.808, 2.712, 15.315], [7.109, 0.53, 15.417], [2.67, 1.175, 19.187], [6.742, 9.118, 14.406], [1.328, 0.968, 17.348], [8.031, 7.646, 17.316], [10.436, 4.873, 11.9], [9.465, 6.139, 13.254]]}, "run_times": ["melt and quench of 2 cells with the learned potential PET-MAD, 64 runs (169 atoms): 2,076 to 7,426 s each on 4 vCPUs (AMD EPYC, Intel Xeon).", "r²SCAN relaxation, 126 runs (169 atoms): 527 to 4,284 s each on 16 vCPUs (AMD EPYC, Intel Xeon).", "HSE06 single point, 4 runs (169 atoms): 1,064 to 1,341 s each on 16 vCPUs (AMD EPYC, Intel Xeon).", "r²SCAN relaxation, with no result as it passed its time limit: 21,604 s on 16 vCPUs (Intel Xeon)."]}